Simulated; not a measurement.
{"series": "Mn through sheets with one metal vacancy", "what_changes": "the sheet", "about": "These values are gathered from the members' own records, and the series may have further members that aren't given here. A pair of members is compared in the methods that have both. The methods disagree on it if two put it in opposite orders, each by more than any stated margin, and it's otherwise too close to tell if one is within that margin. Signs are counted likewise. A percentage is null where the mean size is within the margin. Agreement between methods doesn't show that they're right.", "quantities": [{"quantity": "the barrier for one neutral atom to pass through, from where it lands on the upper face (0 where it falls into the opening; a low one can hide a deep trap, as it leaves out the energy to get away), in eV", "methods_and_checks": ["Plane-wave PAW DFT in our DFT code, on a neutral, free-standing sheet. r²SCAN+rVV10 (in TaS₂ and NbS₂, rev-vdW-DF2) relaxed the minima and paths, which the learned potential PET-MAD-S 1.6 proposed, and the other functionals are single points at its structures. The barriers are unchecked, as we found no measured one for a metal's passage through a known opening. Against related measurements, mostly on supported sheets or bulk crystals, r²SCAN+rVV10 missed two of our marks. Taking a top under the free atom's energy plus 0.3 eV as passable, it gave 4 of 5 reported outcomes (3 of them inferred with DFT's help), but not the only one that was blocked, Au at bilayer silica. For K on graphene it gave a binding 46% (0.46 eV) stronger, and a height just over 7% lower, than those on graphite, against marks of 25% and 7%. It met our marks on 6 bond lengths in graphene's holes (1.2% off on average; 4 are EXAFS fits of N-doped carbon powders) and on adatoms' sites and magnetism (5 of 6 right, but not Co's site). The search can miss a lower path or minimum. A second one, with other random starts and twice the effort, moved 5 of 58 random cases' barriers by over 0.1 eV: one down by 0.4 eV (53%), and four up by 8 to 14%. Another learned potential led DFT to a barrier over 0.1 eV lower in 2 of 27 (by 4 to 5%), and to such a deeper minimum in 1 of 28 (by 7% of its binding). Cells about twice as large moved 10 barriers by 0.05 eV on average (1.5% of their mean, but 45% of the smallest), and their binding energies by up to 7%, though the cases that depend most on the k-mesh weren't among them. In 4 cases VASP, on the same structures, differed by up to 0.02 eV in the barrier (at most 8%) and up to 0.13 eV in the binding energy (29% of that one)."], "members": [{"member": "monolayer 1H-MoSe₂", "note": "From above the atom relaxes as far as it does from below, so no barrier was found on the way in. What holds it back is the depth of its minimum. In r²SCAN+rVV10 the opening holds the atom 6.9 eV more tightly than the perfect sheet does, so getting away costs more than passing.", "r²SCAN+rVV10": 0.0}, {"member": "monolayer 1H-MoTe₂", "note": "A trap lies on the path, out of which the atom has to climb about 4.7 eV in r²SCAN+rVV10, more than the barrier from above. In r²SCAN+rVV10 the opening holds the atom 5.5 eV more tightly than the perfect sheet does, so getting away costs more than passing.", "r²SCAN+rVV10": 0.44, "HSE06+rVV10": 0.46, "rev-vdW-DF2": 0.43, "RPBE": 0.36}, {"member": "monolayer 1H-TaS₂", "note": "From above the atom relaxes as far as it does from below, so no barrier was found on the way in. What holds it back is the depth of its minimum. Another drop stopped further out, at a height of 2.2 Å and 3.7 eV higher in rev-vdW-DF2, and the hop in from there wasn't climbed. In rev-vdW-DF2 the opening holds the atom 4.4 eV more tightly than the perfect sheet does, so getting away costs more than passing.", "rev-vdW-DF2": 0.0}, {"member": "monolayer 1H-WSe₂", "note": "A negative barrier means that those single points put the top's structure under the landing's, so that they show no barrier at that structure. In r²SCAN+rVV10 the opening holds the atom 7.0 eV more tightly than the perfect sheet does, so getting away costs more than passing.", "r²SCAN+rVV10": -0.01, "HSE06+rVV10": 0.05, "rev-vdW-DF2": -0.15, "RPBE": -0.13}, {"member": "monolayer 1H-WS₂", "note": "From above the atom relaxes as far as it does from below, so no barrier was found on the way in. What holds it back is the depth of its minimum. In r²SCAN+rVV10 the opening holds the atom 7.6 eV more tightly than the perfect sheet does, so getting away costs more than passing.", "r²SCAN+rVV10": 0.0}, {"member": "monolayer 1T-PtSe₂", "note": "From above the atom relaxes as far as it does from below, so no barrier was found on the way in. What holds it back is the depth of its minimum. Another drop stopped further out, at a height of 1.9 Å and 2.2 eV higher in r²SCAN+rVV10, and the hop in from there wasn't climbed. From below, another drop stopped further out, at a height of -1.3 Å and 3.3 eV higher in r²SCAN+rVV10, and the hop in from there wasn't climbed. In r²SCAN+rVV10 the opening holds the atom 5.5 eV more tightly than the perfect sheet does, so getting away costs more than passing. The finer k-mesh moved r²SCAN+rVV10's binding energy from 7.13 to 7.56 eV, so it probably depends on the cell's size too.", "r²SCAN+rVV10": 0.0}], "agreement": {"margin": 0.1, "all methods": {"on_each_member's_sign": {"agree": 1, "disagree": 0, "too_close_to_tell": 1}, "on_each_pair's_order": {"agree": 1, "disagree": 0}}, "rev-vdW-DF2 against r²SCAN+rVV10": {"on_each_member's_sign": {"agree": 1, "disagree": 0, "too_close_to_tell": 1}, "on_each_pair's_order": {"agree": 1, "disagree": 0}, "mean_difference": -0.075, "mean_absolute_difference_as_percent_of_the_mean_size": 33.3, "mean_absolute_difference_in_changes_between_members_as_percent_of_their_mean_size": 28.9}, "HSE06+rVV10 against r²SCAN+rVV10": {"on_each_member's_sign": {"agree": 1, "disagree": 0, "too_close_to_tell": 1}, "on_each_pair's_order": {"agree": 1, "disagree": 0}, "mean_difference": 0.04, "mean_absolute_difference_as_percent_of_the_mean_size": 17.8, "mean_absolute_difference_in_changes_between_members_as_percent_of_their_mean_size": 8.9}, "RPBE against r²SCAN+rVV10": {"on_each_member's_sign": {"agree": 1, "disagree": 0, "too_close_to_tell": 1}, "on_each_pair's_order": {"agree": 1, "disagree": 0}, "mean_difference": -0.1, "mean_absolute_difference_as_percent_of_the_mean_size": 44.4, "mean_absolute_difference_in_changes_between_members_as_percent_of_their_mean_size": 8.9}}}, {"quantity": "the atom's binding energy in the deepest minimum that was found at the opening with the sheet's atoms in their places, from the free atom (positive where it binds), in eV", "methods_and_checks": ["Plane-wave PAW DFT in our DFT code, on a neutral, free-standing sheet. r²SCAN+rVV10 (in TaS₂ and NbS₂, rev-vdW-DF2) relaxed the minima and paths, which the learned potential PET-MAD-S 1.6 proposed, and the other functionals are single points at its structures. The barriers are unchecked, as we found no measured one for a metal's passage through a known opening. Against related measurements, mostly on supported sheets or bulk crystals, r²SCAN+rVV10 missed two of our marks. Taking a top under the free atom's energy plus 0.3 eV as passable, it gave 4 of 5 reported outcomes (3 of them inferred with DFT's help), but not the only one that was blocked, Au at bilayer silica. For K on graphene it gave a binding 46% (0.46 eV) stronger, and a height just over 7% lower, than those on graphite, against marks of 25% and 7%. It met our marks on 6 bond lengths in graphene's holes (1.2% off on average; 4 are EXAFS fits of N-doped carbon powders) and on adatoms' sites and magnetism (5 of 6 right, but not Co's site). The search can miss a lower path or minimum. A second one, with other random starts and twice the effort, moved 5 of 58 random cases' barriers by over 0.1 eV: one down by 0.4 eV (53%), and four up by 8 to 14%. Another learned potential led DFT to a barrier over 0.1 eV lower in 2 of 27 (by 4 to 5%), and to such a deeper minimum in 1 of 28 (by 7% of its binding). Cells about twice as large moved 10 barriers by 0.05 eV on average (1.5% of their mean, but 45% of the smallest), and their binding energies by up to 7%, though the cases that depend most on the k-mesh weren't among them. In 4 cases VASP, on the same structures, differed by up to 0.02 eV in the barrier (at most 8%) and up to 0.13 eV in the binding energy (29% of that one)."], "members": [{"member": "monolayer 1H-MoSe₂", "r²SCAN+rVV10": 7.81, "HSE06+rVV10": 7.13, "rev-vdW-DF2": 8.27, "RPBE": 7.43}, {"member": "monolayer 1H-MoTe₂", "r²SCAN+rVV10": 6.33, "HSE06+rVV10": 5.72, "rev-vdW-DF2": 6.71, "RPBE": 6.0}, {"member": "monolayer 1H-TaS₂", "rev-vdW-DF2": 8.03, "r²SCAN+rVV10": 7.41, "RPBE": 7.26}, {"member": "monolayer 1H-WSe₂", "r²SCAN+rVV10": 7.52, "HSE06+rVV10": 6.92, "rev-vdW-DF2": 7.95, "RPBE": 7.12}, {"member": "monolayer 1H-WS₂", "r²SCAN+rVV10": 8.21, "HSE06+rVV10": 7.44, "rev-vdW-DF2": 8.78, "RPBE": 7.85}, {"member": "monolayer 1T-PtSe₂", "note": "The finer k-mesh moved r²SCAN+rVV10's binding energy from 7.13 to 7.56 eV, so it probably depends on the cell's size too.", "r²SCAN+rVV10": 7.56, "HSE06+rVV10": 6.89, "rev-vdW-DF2": 7.01, "RPBE": 6.44}], "agreement": {"margin": 0.1, "all methods": {"on_each_member's_sign": {"agree": 6, "disagree": 0}, "on_each_pair's_order": {"agree": 12, "disagree": 2, "too_close_to_tell": 1}}, "rev-vdW-DF2 against r²SCAN+rVV10": {"on_each_member's_sign": {"agree": 6, "disagree": 0}, "on_each_pair's_order": {"agree": 12, "disagree": 1, "too_close_to_tell": 2}, "mean_difference": 0.318, "mean_absolute_difference_as_percent_of_the_mean_size": 6.7, "mean_absolute_difference_in_changes_between_members_as_percent_of_their_mean_size": 60.6}, "RPBE against r²SCAN+rVV10": {"on_each_member's_sign": {"agree": 6, "disagree": 0}, "on_each_pair's_order": {"agree": 12, "disagree": 2, "too_close_to_tell": 1}, "mean_difference": -0.457, "mean_absolute_difference_as_percent_of_the_mean_size": 6.1, "mean_absolute_difference_in_changes_between_members_as_percent_of_their_mean_size": 47.7}, "HSE06+rVV10 against r²SCAN+rVV10": {"on_each_member's_sign": {"agree": 5, "disagree": 0}, "on_each_pair's_order": {"agree": 9, "disagree": 0, "too_close_to_tell": 1}, "mean_difference": -0.666, "mean_absolute_difference_as_percent_of_the_mean_size": 8.9, "mean_absolute_difference_in_changes_between_members_as_percent_of_their_mean_size": 10.1}}}]}